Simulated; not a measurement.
{"formula": "La3Au3Bi4", "space_group": "I-43d", "property": "point defect", "of": {"defect": "Zr on La's site"}, "method": {"name": "r²SCAN+rVV10 supercell at one k-point, searched from several starting structures in PBEsol, corrected for its size, and set against HSE06's band edges", "program": "VASP 6.6.1, with our DFT code for the band edges and the permittivity, and pydefect 0.10.1 for the correction"}, "notes": ["Charges from +1 to −1 were calculated, in a supercell of 60 atoms whose images lie 10.3 Å apart. There, at one mean-value k-point, away from Γ, VASP relaxed ten defect structures with PBEsol, and then, with r²SCAN+rVV10, the best at each charge that the defect held. A relaxation stops, often at its first step in the second functional, once it is predicted to gain under 4 meV more in the first or 8 meV in the second, and that gain is counted. One that runs out of steps may have up to 50 meV left. The size correction (after Kumagai and Oba) uses a static permittivity of 34.", "Only the nearest neighbours are listed, so longer bonds may be left out.", "The remaining notes are on the crystal's structure and ground state.", "The ground state's band edges weren't searched for again with spin–orbit coupling, so its gap with that may be too wide. The ground state's two gaps alone don't show whether spin–orbit coupling has inverted the bands.", "Without spin–orbit coupling, the gap in r²SCAN+rVV10 of a compound of Pb, Bi or Po can be far wider than the real one, as it is in PbTe and Bi₂Te₃.", "With spin–orbit coupling a gap in r²SCAN+rVV10 is usually too narrow, unless the bands are inverted, so it needn't be nearer the real one than the gap without."], "values": {"host_band_gap_eV": 0.77, "stable_charges": [1, 0], "transition_levels": [{"charges": "+1/0", "above_valence_band_eV": 0.77, "below_conduction_band_eV": 0.0, "kind": "shallow donor"}], "formation_energy_with_fermi_level_at_valence_band_top_eV": {"+1": 0.48, "0": 1.25}, "formation_energy_with_fermi_level_in_mid_gap_eV": 0.86, "growth_for_these_energies": {"favours_the_defect": "most", "chemical_potentials_from_elements_at_0_K_eV": {"Zr": -1.16, "La": -2.77}, "in_equilibrium_with": ["elemental Bi", "solid ZrAu₂ from the Materials Project", "solid ZrBi₂ from the Materials Project"]}}, "structure": {"cell": {"a": 10.334}, "sites": [["La", "12a", 0.375, 0, 0.25], ["Au", "12b", 0.875, 0, 0.25], ["Bi", "16c", 0.0874, 0.0874, 0.0874]], "relaxed_in": "r²SCAN+rVV10", "starting_structure": "a calculated one from the Materials Project"}, "ground_state": {"method": "r²SCAN+rVV10", "program": "our DFT code", "energy_above_hull_meV_per_atom": 0, "magnetic_order": "none"}, "notes_on_the_results": {"notes": ["Aligned by the mean electrostatic potential, HSE06's valence-band top lies 0.11 eV below r²SCAN+rVV10's, and its conduction-band bottom 0.09 eV above r²SCAN+rVV10's, whose gap is 0.58 eV with the supercell's settings. These values leave out spin–orbit coupling, which narrows the ground state's gap by 0.20 eV. Unless it is said below, a deep level stays put while those edges move, so its depth changes by that edge's shift.", "The level (+1/0) is shallow: no deeper state of its electron was found by a search that began in PBEsol, and a hydrogen-like model with a calculated band mass of 0.21 free-electron masses binds it by under 0.01 eV.", "At a charge of +1, it has 4 Au at 2.93 to 2.98 Å and 8 Bi at 3.36 to 3.65 Å, where La had 4 Au at 3.16 Å and 8 Bi at 3.53 to 3.62 Å.", "Where Zr has a partly filled d or f shell, its levels are less sure, since r²SCAN misplaces such a shell. Much of the conduction-band bottom lies on La, whose 4f levels r²SCAN+rVV10 misplaces, so the defect's levels are less sure than usual. At a charge of −1 the extra electrons spread widely from each of the search's usual starting structures that settled in PBEsol, whose conduction band lies too low. So four distorted starting structures were relaxed again at a k-point where that band lies 0.14 eV higher. None gave a settled structure with those electrons localised in the gap. A DX centre isn't ruled out."], "on_the_method": {"known_error": "Twenty donors' levels were 0.15 eV from measured ones on average, but the seven deeper than 0.1 eV were 0.4 off and the worst 1.4; formation energies were 0.5 eV off for Schottky and Frenkel pairs, nearly all in halides, and a like calculation of neutral oxygen vacancies was 0.8 eV off."}}, "run_times": {"this_property": ["Our DFT code, r²SCAN single point, 2 runs (20 atoms): 20 s (3×3×3 k-mesh) and 44 s (5×5×5 k-mesh) on 4 vCPUs (AMD EPYC).", "Our DFT code, r²SCAN single point with band energies, 2 runs (20 atoms, 4×4×4 k-mesh): 18 s (bands at 20 k-points) and 32 s (bands at 28 k-points) on 16 vCPUs (AMD EPYC).", "Our DFT code, r²SCAN single point with band energies (20 atoms, 4×4×4 k-mesh, bands at 12 k-points): 56 s on 4 vCPUs (AMD EPYC).", "Our DFT code, HSE06 single point with band energies (20 atoms, 3×3×3 k-mesh, bands at 3 k-points): 4.8 min on 16 vCPUs (AMD EPYC).", "Our DFT code, r²SCAN single point with band energies (20 atoms, 32 k-points, bands at 4 k-points): 32 s on 4 vCPUs (AMD EPYC).", "Our DFT code, r²SCAN DFPT Γ-point phonons, permittivity and Born charges with their ground state (20 atoms, 5×5×5 k-mesh, further k-points of its own for the field's response): 5.3 min on 16 vCPUs (AMD EPYC).", "pydefect, finite-size charge corrections, 9 runs: 2 to 3 s each on 4 vCPUs, summing to 20 s.", "Its runs, timed or not, include those on the perfect crystal, and any on an element, but not those behind its hull of competing phases."]}}